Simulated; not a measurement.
{"formula": "Ca2LaRuO6", "space_group": "Pc", "property": "altermagnetism and spin splitting", "method": {"name": "r²SCAN", "program": "dft", "known_error": "Its classing of a given order agreed with a second analysis for all 137 antiferromagnets in our tests, so it is as sure as the calculated order and structure."}, "notes": ["These values belong to the calculated collinear order, which may well not be the real one, and another order would have others.", "The remaining notes are on the crystal's structure and ground state.", "r²SCAN can choose the wrong magnetic order, or give one to a crystal that really has none."], "caution": "The crystal's structure or ground state is in some doubt; see the notes after the results.", "values": {"is_altermagnet": false, "largest_spin_moment_within_a_sphere_μB": 1.6, "best_other_order_less_best_altermagnet_meV_per_magnetic_atom": -0.6}, "structure": {"cell": {"a": 5.603, "b": 5.854, "c": 9.805, "beta": 124.66}, "sites": [["Ca", "2a", 0, 0.1905, 0], ["Ca", "2a", 0.2649, 0.2467, 0.7475], ["La", "2a", 0.5256, 0.305, 0.4938], ["Ru", "2a", 0.7631, 0.2497, 0.2453], ["O", "2a", 0.0978, 0.2018, 0.4751], ["O", "2a", 0.423, 0.2932, 0.0181], ["O", "2a", 0.5323, 0.0679, 0.2967], ["O", "2a", 0.6549, 0.4703, 0.8099], ["O", "2a", 0.8767, 0.0264, 0.6816], ["O", "2a", 0.9968, 0.4298, 0.1947]], "relaxed_in": "r²SCAN", "starting_structure": "a calculated one from the Materials Project"}, "ground_state": {"method": "r²SCAN", "program": "dft", "energy_above_hull_meV_per_atom": 0, "magnetic_order": "antiferromagnetic"}, "notes_on_the_results": {"notes": ["In the calculated order, spins are opposed in all of the Ru–Ru pairs at 5.60 Å and in half at 5.72 Å. The real crystal's pattern can be another.", "It isn't an altermagnet, since a translation takes one spin's atoms to the other's, which makes the two spins' bands the same at every k-point. Of the orders that were searched, the best altermagnet lies 0.6 meV per Ru higher. That compares the best order of each sort on the structure and k-points of the search's rougher runs, and so leaves out what each gains by relaxing.", "The remaining notes are on the crystal's structure and ground state.", "Without a U, the gap in r²SCAN of a compound with moments on an open d shell can be several times too narrow.", "The ground state leaves out spin–orbit coupling, which is strong on Ru, and can change or remove the moments, and with them the order and any gap."]}}